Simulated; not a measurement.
{"formula": "TlInTe2", "space_group": "I4/mcm", "property": "sound speeds, the Debye temperature, and rough estimates of the thermal conductivity", "method": {"name": "Christoffel's equation for sound, starting from the crystal as relaxed in revPBE", "program": "dft", "in_general": "The elastic constants, from strained cells in the ground state's own method, give the speeds and the Debye temperature. Cahill's model gives the conductivity of a glass, and Slack's formula a rough one for the crystal, with no scattering calculated and the anharmonicity guessed from Poisson's ratio. In our test on 51 measured crystals, with r²SCAN's elastic constants, Slack's was typically off by a factor of 2.6, either way. The ground state's own program gives the stresses. Our own scripts fit the elastic constants to them, and apply the published formulas."}, "caution": "Some of these results are doubtful; see the notes after them.", "values": {"longitudinal_sound_speed_of_a_polycrystal_in_km/s": null, "shear_sound_speed_of_a_polycrystal_in_km/s": null, "Debye_mean_of_the_sound_speeds_in_km/s": null, "highest_sound_speed_in_any_direction_in_km/s": null, "lowest_sound_speed_in_any_direction_in_km/s": null, "acoustic_impedance_of_a_polycrystal_in_MRayl": null, "Debye_temperature_from_the_elastic_constants_in_K": null, "least_lattice_thermal_conductivity_at_300_K_by_Cahill's_model_in_W/(m_K)": null, "lattice_thermal_conductivity_at_300_K_by_Slack's_formula_in_W/(m_K)": null}, "structure": {"cell": {"a": 8.914, "c": 7.421}, "sites": [["Tl", "4a", 0, 0, 0.25], ["In", "4b", 0, 0.5, 0.25], ["Te", "8h", 0.1742, 0.6742, 0]], "relaxed_in": "revPBE", "starting_structure": "a measured one from the Crystallography Open Database"}, "notes_on_the_results": {"notes": ["Sound, from the elastic constants by the DFT code's revPBE: there are no speeds to give.", "Stiffness: a strain of about 1% moves atoms by up to 0.19 Å, too far for the stresses to be taken as linear in it, so there are no reliable elastic constants. The crystal is very soft along that motion, or unstable. Atoms of the site Tl move furthest, one of them roughly along b, under the strain ε₂ = +1%, ε₅ = −1.5% (x along a and y in the plane of a and b).", "A linear fit to the stresses all the same gives, in GPa, C₁₁ = 14.9, C₁₂ = 4.2, C₁₃ = 6.1, C₃₃ = 44.0, C₄₄ = 5.6, C₆₆ = 7.9 (atoms relaxed under strains of about 1%, x along a and y in the plane of a and b). Hill's mean of those gives a bulk modulus of 10.5 GPa and a shear modulus of 7.1 GPa. These numbers may be far off, and don't count as results."]}, "run_times": {"this_calculation": ["revPBE relaxation in a fixed cell for the elastic constants, 4 runs (8 atoms, 4×4×4 k-mesh): from 29 s (4 steps) to 1.7 min (15 steps) on 4 vCPUs (Intel Xeon), summing to 3.8 min."]}}